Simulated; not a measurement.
{"formula": "Ba2IrO6", "space_group": "P6_3mc", "property": "phonon spectrum", "method": {"name": "harmonic phonons by finite displacements in r²SCAN", "program": "The DFT code for the forces and phonopy 4.13 for the dynamical matrices, with our own scripts for the force constants, their interpolation and the sums", "known_error": "In our tests on crystals that r²SCAN makes magnetic metals, the highest optical frequency at Γ, without any longitudinal shift, was typically 4% from the measured one and at worst 19% (12 crystals), but it gave a stable ferromagnet (hcp Co) a large imaginary mode in two programs. Those tests had phonopy's usual interpolation, and not this one, which hasn't been tested against measurement. It's least sure for the softest sound waves, which it can make too stiff or too soft, and so for the displacements, above all in layers, chains or molecules."}, "notes": ["The force constants are from frozen waves at 4 distinct wavevectors, on a superlattice that is at least 11 Å across.", "The electrons are smeared by 0.15 eV, which weakens any anomaly that comes from the Fermi surface.", "The sums over the modes are given whether or not the crystal survives to each temperature, and leave out anharmonicity, thermal expansion, the electrons' part and the spins' part.", "The k-points can move a metal's low modes far: in our tests a denser mesh raised one by half in one metal, and made a large imaginary one real in another.", "The spectrum is that of this magnetic state, and weak moments that the real metal lacks could hide an instability.", "An instability that the Fermi surface causes between the calculated wavevectors could be missed, as could a weak one to a uniform strain.", "The Debye temperature is that of a Debye spectrum with the same mean frequency, and can lie far from the usual one, which rests on the sound waves.", "The values leave out spin–orbit coupling.", "The remaining notes are on the crystal's structure and ground state.", "Without a U, r²SCAN can turn an insulating oxide or halide with moments into a metal.", "The magnetic orders were compared without spin–orbit coupling, which is strong on Ir, and can change which is lowest.", "r²SCAN can give a metal moments that are too large, or that the real one lacks, and can choose the wrong order."], "caution": "Some of these results are doubtful; see the notes after them.", "structure": {"cell": {"a": 5.732, "c": 9.283}, "sites": [["Ba", "2a", 0, 0, 0], ["Ba", "2b", "1/3", "2/3", 0.2349], ["Ir", "2b", "1/3", "2/3", 0.8495], ["O", "6c", 0.1762, 0.8238, 0.7397], ["O", "6c", 0.4856, 0.5144, 0.9686]], "relaxed_in": "r²SCAN", "starting_structure": "a calculated one from the Alexandria database"}, "values": {"has_imaginary_modes": false, "highest_frequency_cm-1": 747, "optical_frequencies_at_gamma_cm-1": [53, 53, 76, 79, 79, 89, 94, 94, 94, 94, 103, 103, 104, 106, 115, 115, 118, 118, 127, 127, 127, 214, 214, 220, 236, 236, 238, 330, 342, 342, 348, 348, 395, 419, 419, 421, 421, 424, 434, 540, 540, 575, 575, 642, 642, 658, 661, 661, 677, 710, 747], "frequencies_at_zone_boundary_cm-1": {"A": [34, 34, 34, 34, 62, 62, 86, 86, 90, 90, 90, 90, 107, 107, 111, 111, 115, 115, 115, 115, 119, 119, 119, 119, 223, 223, 223, 223, 230, 230, 345, 345, 345, 345, 364, 364, 420, 420, 420, 420, 428, 428, 557, 557, 557, 557, 653, 653, 653, 653, 663, 663, 734, 734], "M": [52, 57, 58, 61, 68, 72, 72, 74, 80, 88, 94, 99, 104, 107, 109, 114, 120, 120, 121, 125, 146, 155, 168, 171, 192, 228, 235, 248, 262, 272, 347, 355, 356, 357, 395, 404, 405, 407, 412, 414, 436, 444, 504, 566, 582, 586, 640, 641, 646, 659, 661, 663, 697, 718], "L": [54, 54, 58, 58, 70, 70, 77, 77, 81, 81, 98, 98, 105, 105, 106, 106, 119, 119, 124, 124, 160, 160, 164, 164, 214, 214, 237, 237, 266, 266, 354, 354, 356, 356, 396, 396, 406, 406, 416, 416, 440, 440, 538, 538, 585, 585, 634, 634, 651, 651, 675, 675, 704, 704]}, "dispersion_cm-1": {"(ζ, 0, 0)": {"ζ = 0": [0, 0, 0, 53, 53, 76, 79, 79, 89, 94, 94, 94, 94, 103, 103, 104, 106, 115, 115, 118, 118, 127, 127, 127, 214, 214, 220, 236, 236, 238, 330, 342, 342, 348, 348, 395, 419, 419, 421, 421, 424, 434, 540, 540, 575, 575, 642, 642, 658, 661, 661, 677, 710, 747], "ζ = 1/4*": [33, 34, 59, 59, 63, 74, 76, 80, 88, 90, 93, 96, 104, 105, 106, 109, 116, 116, 118, 125, 128, 136, 145, 147, 207, 223, 233, 241, 243, 256, 336, 348, 352, 367, 368, 379, 413, 416, 419, 426, 429, 438, 523, 551, 570, 589, 639, 641, 649, 661, 665, 680, 692, 735], "ζ = 1/2": [52, 57, 58, 61, 68, 72, 72, 74, 80, 88, 94, 99, 104, 107, 109, 114, 120, 120, 121, 125, 146, 155, 168, 171, 192, 228, 235, 248, 262, 272, 347, 355, 356, 357, 395, 404, 405, 407, 412, 414, 436, 444, 504, 566, 582, 586, 640, 641, 646, 659, 661, 663, 697, 718]}, "(ζ, ζ, 0)": {"ζ = 0": [0, 0, 0, 53, 53, 76, 79, 79, 89, 94, 94, 94, 94, 103, 103, 104, 106, 115, 115, 118, 118, 127, 127, 127, 214, 214, 220, 236, 236, 238, 330, 342, 342, 348, 348, 395, 419, 419, 421, 421, 424, 434, 540, 540, 575, 575, 642, 642, 658, 661, 661, 677, 710, 747], "ζ = 1/3*": [53, 53, 65, 65, 65, 68, 74, 75, 75, 83, 101, 101, 107, 107, 116, 116, 119, 123, 140, 140, 141, 161, 161, 161, 213, 224, 224, 254, 269, 269, 350, 350, 368, 376, 378, 378, 409, 409, 427, 431, 431, 432, 540, 551, 551, 592, 636, 636, 654, 654, 667, 686, 686, 706], "ζ = 1/2": [52, 57, 58, 61, 68, 72, 72, 74, 80, 88, 94, 99, 104, 107, 109, 114, 120, 120, 121, 125, 146, 155, 168, 171, 192, 228, 235, 248, 262, 272, 347, 355, 356, 357, 395, 404, 405, 407, 412, 414, 436, 444, 504, 566, 582, 586, 640, 641, 646, 659, 661, 663, 697, 718]}, "(0, 0, ζ)": {"ζ = 0": [0, 0, 0, 53, 53, 76, 79, 79, 89, 94, 94, 94, 94, 103, 103, 104, 106, 115, 115, 118, 118, 127, 127, 127, 214, 214, 220, 236, 236, 238, 330, 342, 342, 348, 348, 395, 419, 419, 421, 421, 424, 434, 540, 540, 575, 575, 642, 642, 658, 661, 661, 677, 710, 747], "ζ = 1/4*": [18, 18, 34, 47, 47, 78, 82, 84, 84, 92, 93, 93, 99, 105, 107, 107, 107, 116, 116, 118, 118, 122, 125, 125, 216, 216, 223, 232, 232, 236, 341, 343, 343, 347, 347, 387, 419, 419, 421, 421, 425, 432, 545, 545, 569, 569, 646, 646, 659, 659, 659, 671, 719, 744], "ζ = 1/2": [34, 34, 34, 34, 62, 62, 86, 86, 90, 90, 90, 90, 107, 107, 111, 111, 115, 115, 115, 115, 119, 119, 119, 119, 223, 223, 223, 223, 230, 230, 345, 345, 345, 345, 364, 364, 420, 420, 420, 420, 428, 428, 557, 557, 557, 557, 653, 653, 653, 653, 663, 663, 734, 734]}}, "density_of_states": {"bin_width_cm-1": 40, "percent_of_modes": [1, 13, 19, 9, 2, 7, 4, 0, 6, 5, 11, 0, 0, 3, 4, 2, 9, 3, 1]}, "mean_frequency_cm-1": 298, "mean_frequency_by_element_cm-1": {"Ba": 88, "Ir": 191, "O": 386}, "debye_temperature_of_the_mean_frequency_K": 571, "widest_gap_cm-1": 60, "branch_groups": [{"branches": 24, "range_cm-1": [0, 171], "kinetic_energy_percent": {"Ba": 50, "O": 32, "Ir": 18}}, {"branches": 6, "range_cm-1": [192, 272], "kinetic_energy_percent": {"O": 99}}, {"branches": 12, "range_cm-1": [330, 444], "kinetic_energy_percent": {"O": 90}}, {"branches": 4, "range_cm-1": [504, 595], "kinetic_energy_percent": {"O": 100}}, {"branches": 8, "range_cm-1": [627, 747], "kinetic_energy_percent": {"O": 93}}], "zero_point_energy_meV_per_atom": 55.4, "vibrational_free_energy_meV_per_atom": {"50 K": 55, "100 K": 51, "200 K": 36, "298 K": 13, "600 K": -97, "1000 K": -298}, "vibrational_entropy_J_per_K_mol_atoms": {"50 K": 3.5, "100 K": 9.4, "200 K": 19.2, "298 K": 26.6, "600 K": 42.0, "1000 K": 54.3}, "isochoric_heat_capacity_J_per_K_mol_atoms": {"50 K": 6.2, "100 K": 11.2, "200 K": 17.0, "298 K": 20.2, "600 K": 23.5, "1000 K": 24.4}, "isochoric_specific_heat_at_298_K_J_per_g_K": 0.323, "mean_on_site_force_constant_N_per_m": {"Ba": 72, "Ir": 799, "O": 177}, "rms_displacement_along_one_axis_at_298_K_Å": {"Ba": 0.1, "Ir": 0.081, "O": 0.114}, "rms_displacement_along_one_axis_at_0_K_Å": {"Ba": 0.04, "Ir": 0.03, "O": 0.064}, "rms_displacement_by_axis_at_298_K_Å": {"Ba": {"c": 0.103, "perpendicular to c": 0.098}, "Ir": {"c": 0.085, "perpendicular to c": 0.078}, "O": {"c": 0.115, "perpendicular to c": 0.113}}}, "ground_state": {"method": "r²SCAN", "program": "dft", "energy_above_hull_meV_per_atom": 73, "magnetic_order": "ferromagnetic"}, "notes_on_the_results": {"notes": ["For the interpolation, each force constant is shared among its pair's periodic images, with weights that fall as the seventh power of their distance, and the shares are then adjusted to meet Born and Huang's conditions of rotational invariance and zero stress. That leaves the modes at the superlattice's own wavevectors as they were calculated.", "The zone's boundary is listed only where a wave doubles the cell. The softest mode there has 46% of its kinetic energy on Ba, 36% on Ir and 18% on O, and moves the atoms mostly perpendicular to c.", "It's calculated as a metal, without LO–TO splitting, so if the real crystal has a gap, the top of each band of modes may be too low.", "The forces are those of its calculated ferromagnetic order at 0 K.", "The dispersion's lines are in the reciprocal axes of the conventional cell, and run from Γ up to the wave that doubles the primitive cell. A point with * is interpolated, which is least sure for the lowest branches, and can make a real mode imaginary, or an imaginary one real.", "The remaining notes are on the crystal's structure and ground state.", "The Ir ions lie on a symmetry axis and, by a rough count from the net moment, may have their d level partly filled. Uniform strains that split it led to no clearly lower state, but no run started from a Jahn–Teller distortion that alternates from ion to ion. So r²SCAN could have missed a gap that needs such a distortion, or an order of the orbitals or charges."]}, "run_times": {"this_property": ["r²SCAN single point (18 atoms, 192 k-points, spin-polarised): 80 s on 4 vCPUs (AMD EPYC).", "r²SCAN single point, 53 runs (spin-polarised): from 49 s (18 atoms, 192 k-points) to 3.8 min (36 atoms, 96 k-points) on 16 vCPUs (AMD EPYC), summing to 1.8 h.", "phonopy, phonon spectrum and thermal properties from given force constants (18 atoms): 2 s on 4 vCPUs (Intel Xeon).", "phonopy, phonon spectrum and thermal properties from given force constants (18 atoms): 3 s on 1 vCPU (Intel Xeon).", "phonopy, phonon density of states from given force constants (18 atoms): 1 s on 1 vCPU (Intel Xeon).", "phonopy, phonon dispersion from given force constants (18 atoms): 1 s on 1 vCPU (Intel Xeon).", "Together these used 29 vCPU-hours."]}}